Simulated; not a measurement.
{"formula": "CsRhP2S7", "space_group": "C2", "property": "Bader charges", "method": {"name": "r²SCAN+rVV10, with Bader's analysis of the density", "program": "our DFT code", "known_error": "In our tests on over 100 crystals, our DFT code's and VASP's mean charges of an element differed by 0.01 e in the median, and by about 0.3 e at most, in perchlorates, where our DFT code's match a calculation with all the electrons."}, "notes": ["Sites are numbered by element in the order of the structure's list, and are given only where an element's atoms differ by 0.05 e or more.", "A Bader charge is not an oxidation state: in a salt it's usually smaller, and in an alloy it also counts how the atoms share the space.", "Our own script averages the atoms' charges, and gives any maximum of the density on a bond between two like atoms of a non-metal or metalloid to those atoms.", "The remaining notes are on the crystal's structure and ground state.", "The gap in r²SCAN+rVV10 is typically 20 to 30% too narrow, by our tests."], "structure": {"cell": {"a": 8.696, "b": 9.481, "c": 6.676, "beta": 96.83}, "sites": [["Cs", "2a", 0, 0, 0], ["Rh", "2b", 0, 0.5868, 0.5], ["P", "4c", 0.2013, 0.2435, 0.5741], ["S", "2b", 0, 0.1145, 0.5], ["S", "4c", 0.1458, 0.4209, 0.7137], ["S", "4c", 0.1629, 0.6145, 0.2368], ["S", "4c", 0.173, 0.76, 0.6631]], "relaxed_in": "r²SCAN+rVV10", "starting_structure": "a calculated one from the Open Quantum Materials Database"}, "values": {"mean_charges_e": {"Cs": 0.85, "Rh": 0.64, "P": 1.54, "S": -0.65}, "charges_of_unlike_sites_e": {"S1": -0.62, "S2": -0.72, "S3": -0.64, "S4": -0.62}, "mean_basin_volumes_Å3": {"Cs": 37.1, "Rh": 14.2, "P": 10.5, "S": 28.4}}, "ground_state": {"method": "r²SCAN+rVV10", "program": "our DFT code", "energy_above_hull_meV_per_atom": 7, "magnetic_order": "none"}, "run_times": {"this_property": ["Our DFT code, r²SCAN+rVV10 single point with Bader charges (11 atoms, 150 k-points): 20 s on 16 vCPUs (Intel Xeon)."]}}